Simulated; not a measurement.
{"property": "capture of carriers at a defect's level", "host": "wurtzite AlN", "formula": "AlN", "space_group": "P6_3mc", "defect": "Ge on a site of Al next to an interstitial H", "symbol": "Ge_Al–H_i", "level": "(+1/0)", "series": ["Capture at the levels of Ge_Al–H_i in wurtzite AlN", "Capture at the (+1/0) level of Ge_Al in wurtzite AlN, alone and with a neighbouring defect", "Capture at the (+1/0) level of H_i in wurtzite AlN, alone and with a neighbouring defect"], "method": "Every value is calculated by DFT, and not measured, in our plane-wave PAW DFT code. Each is under its method's name: the screened hybrid HSE06; DD-r²SCAN, which is r²SCAN with a share of 1/ε∞ = 0.236 of unscreened exact exchange; the middle-range hybrid HISS; or plain r²SCAN, whose gap is too narrow. The cell has 160 sites, on r²SCAN's lattice, with one mean-value k-point and smooth cutoffs centred on 480 eV (HSE06 and HISS) and 510 eV (DD-r²SCAN and r²SCAN). Each charge's start came from a search of many sites, shapes and spins in r²SCAN and HSE06, on an earlier build. HSE06 relaxed those starts. To find two states that a downhill path joins, one charge's structure is then given the other charge and relaxed. Each method relaxed both states at those spins, and followed each along the line through the minima, with closed shells kept unpolarised. Lower electronic states were searched for at both minima's structures, and not at the other points. The points take a looser SCF tolerance than the default, which moved a test's energy by under 0.2 meV. Where the carrier leaves its orbital on the defect, the difference of the two curves is extended as a straight line. Levels have Kumagai and Oba's correction (Phys. Rev. B 89, 195205), and count from that method's own band edges. The ions beyond the cell are added, as a second vibration that a point charge displaces, to the relaxation energies, Huang–Rhys factors, light, barriers and cross-sections. Cross-sections follow Alkauskas, Yan and Van de Walle (Phys. Rev. B 90, 075202), on each method's anharmonic curves. All take HSE06's electron–phonon coupling with the bands within 26 meV of the edge, uncorrected for the cell's charge, and a point charge's Sommerfeld factor at HSE06's harmonic mean mass. That analysis is by our own code. There is no spin–orbit coupling, dispersion term, vibrational entropy or narrowing of the gap by vibrations.", "lab_check": {"result": "This kind missed most of the marks that were set before it was compared with measurements. Only its levels passed. The figures are HSE06's, mostly for Si, Ge and GaN, and no gate oxide or silicon nitride was checked.", "levels": "Passed in HSE06 and DD-r²SCAN, and missed in the other two. 55 of 57 were found, and missed by 0.13 eV on average (10% of the gap), and by up to 0.67. DD-r²SCAN's missed by 0.13, HISS's by 0.18 and r²SCAN's by 0.28. Differences within a host missed by 0.14 eV, which is 90% of their mean size, though those over 0.2 eV had the right sign in 93% of pairs. The only three in oxides (Ga₂O₃ and ZnO) were all about 0.4 eV too shallow (34 to 71% of their depth). HSE06's gaps of GaN and AlN are 8% too narrow, and the other hybrids' 5 to 16% too wide. Oxides' gaps may be further off.", "relaxation_energies": "Missed. 20 were too large by 0.17 eV on average (53% of the measured mean), as an offset and not a factor, and the other hybrids' were larger still. In GaN about 0.07 eV of that comes from how the measured ones are defined. Changes within a host were good to 28%, and those over 0.1 eV had the right sign in 96% of pairs. Ten phonon energies were 37% too low, largely as they leave out the ions beyond the cell.", "light": "Missed. All 16 energies were too low, by 0.45 eV on average (17%; DD-r²SCAN's missed by 12% and HISS's by 11%) and by up to 1.3 in ZnO, though changes over 0.2 eV within a host all had the right sign. Ten widths in GaN were within 11% on average, but their order was unreliable.", "cross_sections": "Missed badly. 30 of 44 got a value. The 16 that release under three times their relaxation energy were off by a median factor of 10, and by up to 10⁵. The other 14 were off by a median factor of about 6,000, and by up to 10¹⁰ or more, nearly all too low, as were all 7 at attractive centres.", "barriers": "Missed. The cross-sections' own had a value for only 11, which missed by 0.02 eV on average, or as much as their size. Of the 16 classical barriers on the curves, 8 were under 0.1 eV, and the rest were 0.12 to 2.3 eV. So a high barrier or a small cross-section here doesn't show that the real capture is slow."}, "known_error": "A random sample, of 69 levels of 25 defects, was repeated in HSE06 in a cell about twice as large, at one k-point. In gaps over 2 eV the levels moved by 0.3% of the gap on average, the relaxation energies by 1.5% of their mean and the barriers by 5% of theirs. In narrower gaps those were 1.3%, 7% and 27%, the last mostly in a few cases. Cross-sections typically moved under twofold, but at worst by over 10⁵ (in Ge). By the later, fuller set of those repeats, about one in nine distances between the minima, and one in seven Huang–Rhys factors, moved by 10% or more. Searching 26 crossings in all coordinates changed their barriers by about 20% of their mean, and lowered 5 by over 0.1 eV. In a small cell, VASP's HSE06 repeated 172 sums of the two relaxation energies to 0.3% of their mean in the wider gaps, and to 0.5% in the narrower. In one more it ended in another electronic state, and was 55% higher. A barrier that rests on an extended curve is rough. Searching 61 defects again, with three times the random moves, found a lower state at 7 of their 183 stable charges (4%).", "definitions": "Q is the mass-weighted distance along the straight line from the higher charge's minimum (x = 0) to the lower's (x = 1). A charge's relaxation energy is its energy at the other's structure above its own minimum. Its phonon energy is from the cell's curvature along Q about that minimum, and its Huang–Rhys factor counts the phonons in its relaxation. A barrier on the curves is the least classical energy at which the two states meet, with the carrier at its band's edge. Tunnelling or a crossing off the line can make a real activation energy far lower, and a repulsive centre's field adds to it. Marcus's is (released − λ)²/4λ, for the mean relaxation energy λ, where the two are within twofold. A capture is inverted if it releases more than the final charge's relaxation energy. Light's energies are vertical ones, between the level and that band's edge. They're given where they lie in the gap and both charges keep the carrier on the defect, and don't show that it glows. A width is at half height, for a Gaussian. It takes one vibration along the line for all those in the cell, and so is narrower than they would give wherever soft and stiff ones both take part. A cross-section is for direct capture by many phonons alone, into one final structure, and is the coefficient over √(3kT/m), with the density-of-states mass. It leaves out capture through excited or hydrogen-like states, other vibrations, Auger capture and light, so a real one can be far larger. The carrier is taken to be in its band, though many oxides trap holes by themselves. A host's atom between the sites, with an empty site beside it, has sometimes just swung aside by about 1 Å, with its bonds whole. A small v is a vacancy.", "notes_with_values_in_HSE06_unless_they_name_another_method": ["Some of these results are doubtful; see the notes after them."], "band_gap_eV": {"HSE06": 5.59, "DD-r²SCAN": 6.65, "HISS": 6.62, "r²SCAN": 4.91}, "level_above_valence_band_eV": {"HSE06": 1.77, "DD-r²SCAN": 2.26, "HISS": 2.2, "r²SCAN": 1.23}, "distance_between_the_minima_u½Å": {"HSE06": 1.78, "DD-r²SCAN": 1.83, "HISS": 1.82, "r²SCAN": 1.78}, "longest_move_of_an_atom_Å": {"HSE06": 0.3, "DD-r²SCAN": 0.31, "HISS": 0.31, "r²SCAN": 0.28}, "part_of_each_relaxation_energy_from_ions_beyond_the_cell_eV": 0.2, "states": [{"charge": 1, "net_spin_μB": 1, "structure_in_HSE06": "One Ge lies on a 4-fold site of Al, with 4 N at 1.88 to 1.89 Å and 1 H at 2.09 Å. One H lies between the sites, with 2 Al at 1.95 Å, 4 N at 2.03 to 2.28 Å and 1 Ge at 2.09 Å. Those two atoms are 2.09 Å apart.", "relaxation_energy_eV": {"HSE06": 1.2, "DD-r²SCAN": 1.29, "HISS": 1.36, "r²SCAN": 1.07}, "phonon_energy_meV": {"HSE06": 52, "DD-r²SCAN": 53, "HISS": 56, "r²SCAN": 49}, "Huang_Rhys_factor": {"HSE06": 21.0, "DD-r²SCAN": 22.0, "HISS": 23.0, "r²SCAN": 19.0}}, {"charge": 0, "net_spin_μB": 0, "structure_in_HSE06": "One Ge lies on a 4-fold site of Al, with 1 H at 1.72 Å and 4 N at 1.89 to 1.98 Å. One H lies between the sites, with 1 Ge at 1.72 Å and 2 Al at 1.80 Å. Those two atoms are 1.72 Å apart.", "relaxation_energy_eV": {"HSE06": 1.51, "DD-r²SCAN": 1.64, "HISS": 1.68, "r²SCAN": 1.44}, "phonon_energy_meV": {"HSE06": 63, "DD-r²SCAN": 64, "HISS": 65, "r²SCAN": 62}, "Huang_Rhys_factor": {"HSE06": 23.0, "DD-r²SCAN": 24.0, "HISS": 24.0, "r²SCAN": 22.0}}], "electron_capture": {"reaction": "Ge_Al–H_i(+1) + e⁻ → Ge_Al–H_i(0)", "centre": "attractive", "energy_released_eV": {"HSE06": 3.83, "DD-r²SCAN": 4.39, "HISS": 4.42, "r²SCAN": 3.67}, "Marcus's_barrier_eV": {"HSE06": 1.13, "DD-r²SCAN": 1.46, "HISS": 1.38, "r²SCAN": 1.16}, "emitted_light_eV": {"HSE06": 2.31, "DD-r²SCAN": 2.75, "HISS": 2.74, "r²SCAN": 2.23}, "its_width_at_0_K_eV": {"HSE06": 0.74, "DD-r²SCAN": 0.77, "HISS": 0.78, "r²SCAN": 0.72}, "absorbed_light_that_frees_the_carrier_eV": {"HSE06": 5.02, "DD-r²SCAN": 5.67, "HISS": 5.78, "r²SCAN": 4.74}, "doubts_on_the_cross_section": "An attractive centre often captures much faster through its hydrogen-like states.", "direct_multiphonon_cross_section_at_300_K_cm²": {"HSE06": 1.5e-21, "DD-r²SCAN": 1e-23, "HISS": 1.7e-23, "r²SCAN": 3e-21}, "its_range_among_the_hybrids_in_decades": 2.2, "in_HSE06": {"coupling_eV_per_u½Å": 0.029, "coupling_taken_at": "Ge_Al–H_i(0)", "Sommerfeld_factor_at_300_K": 11.0, "coefficient_at_300_K_cm³_per_s": 3.2e-14, "cross_section_cm²": {"150 K": 5e-22, "450 K": 9.5e-21}, "its_activation_energy_near_300_K_eV": 0.09}}, "hole_capture": {"reaction": "Ge_Al–H_i(0) + h⁺ → Ge_Al–H_i(+1)", "centre": "neutral", "energy_released_eV": {"HSE06": 1.77, "DD-r²SCAN": 2.26, "HISS": 2.2, "r²SCAN": 1.23}, "barrier_rests_on_an_extended_curve_in": "r²SCAN", "barrier_on_the_curves_eV": {"r²SCAN": 0.01}, "Marcus's_barrier_eV": {"HSE06": 0.03, "DD-r²SCAN": 0.11, "HISS": 0.08, "r²SCAN": 0.0}, "emitted_light_eV": {"HSE06": 0.57, "DD-r²SCAN": 0.97, "HISS": 0.83, "r²SCAN": 0.17}, "its_width_at_0_K_eV": {"DD-r²SCAN": 0.61, "HISS": 0.63}, "absorbed_light_that_frees_the_carrier_eV": {"HSE06": 3.28, "DD-r²SCAN": 3.9, "HISS": 3.87, "r²SCAN": 2.68}, "doubts_on_the_cross_section": "With the coupling at Ge_Al–H_i(0) instead, HSE06 gives 1.2e-18 cm².", "direct_multiphonon_cross_section_at_300_K_cm²": {"HSE06": 6.8e-17, "DD-r²SCAN": 2.8e-18, "HISS": 1.3e-17, "r²SCAN": 4.2e-16}, "its_range_among_the_hybrids_in_decades": 1.4, "in_HSE06": {"coupling_eV_per_u½Å": 0.0077, "coupling_taken_at": "Ge_Al–H_i(+1)", "Sommerfeld_factor_at_300_K": 1.0, "coefficient_at_300_K_cm³_per_s": 6.3e-10, "cross_section_cm²": {"150 K": 8.3e-17, "450 K": 7e-17}, "its_activation_energy_near_300_K_eV": 0.0}}, "agreement_between_methods": {"the_level_lies": {"in the gap's lower half": "HSE06, DD-r²SCAN, HISS and r²SCAN"}, "the_lower_barrier_on_the_curves_is": {"the hole's": "HSE06, DD-r²SCAN, HISS and r²SCAN"}, "the_electron's_capture_is": {"inverted": "HSE06, DD-r²SCAN, HISS and r²SCAN"}, "the_hole's_capture_is": {"inverted": "HSE06, DD-r²SCAN, HISS and r²SCAN"}, "range_of_λ_among_the_hybrids_as_percent_of_its_mean": 11}, "atoms_in_HSE06": {"orbital_that_takes_the_carrier": "By Löwdin's projections at x = 0.5 and one k-point, which can make like atoms differ, it has 41% on H1 (mostly s), 8% on N7 (mostly p), 6% on N5 (mostly p), 6% on N6 (mostly p), 6% on N1 (mostly p) and 6% on N2 (mostly p), and 1% on the half of the atoms that is furthest from the defect.", "bonds_and_near_distances_that_change_most_Å_from_+1_to_0": ["Ge1–H1 2.091 → 1.720", "Al1–H1 1.949 → 1.799", "Al2–H1 1.950 → 1.801", "N3–Ge1 1.877 → 1.980", "N9–Al2 1.881 → 1.945", "N8–Al1 1.880 → 1.943"], "columns": "atom | place at x = 0, in Å from the defect's middle | move to x = 1, in Å | moments at x = 0 and 1, in μB | Bader charges likewise", "nearest_atoms": ["Ge1 | 0.82 -0.47 -0.44 | -0.13 0.07 0.04 | 0.05 0.00 | 2.11 2.11", "H1 | -0.82 0.47 0.44 | 0.11 -0.06 -0.27 | 0.32 0.00 | -0.19 -0.73", "N1 | 0.85 1.30 -1.06 | 0.06 0.04 -0.06 | 0.04 0.00 | -2.19 -2.21", "N2 | -0.70 -1.39 -1.06 | -0.01 -0.07 -0.06 | 0.04 0.00 | -2.19 -2.21", "N3 | 2.36 -1.36 -1.03 | -0.04 0.02 0.02 | 0.00 0.00 | -2.21 -2.25", "N4 | 0.85 -0.49 1.45 | 0.02 -0.01 0.05 | 0.05 0.00 | -2.20 -2.22", "Al1 | -0.74 2.21 -0.45 | 0.01 -0.10 0.03 | 0.05 0.00 | 2.48 2.49", "Al2 | -2.28 -0.46 -0.45 | 0.09 0.04 0.03 | 0.05 0.00 | 2.48 2.49", "N5 | -2.28 -0.49 1.47 | -0.01 -0.01 0.03 | 0.09 0.00 | -2.42 -2.47", "N6 | -0.72 2.22 1.47 | 0.00 0.02 0.03 | 0.09 0.00 | -2.42 -2.47", "N7 | -2.30 1.33 -1.06 | -0.04 0.02 -0.04 | 0.06 0.00 | -2.45 -2.47", "Al3 | -2.29 1.32 2.07 | 0.02 -0.01 -0.01 | 0.02 0.00 | 2.48 2.48", "N8 | -0.72 3.99 -1.03 | 0.00 -0.04 0.01 | 0.00 0.00 | -2.48 -2.48", "N9 | -3.82 -1.38 -1.03 | 0.03 0.02 0.01 | 0.00 0.00 | -2.48 -2.48"]}, "curves_in_HSE06": {"columns": "x | Q in u½Å | the cell's energy in eV above its own minimum, of Ge_Al–H_i(+1) | of Ge_Al–H_i(0). Brackets mark a point that the curve leaves out, as one charge's electrons are changing their state there or before it, and a dash one that wasn't obtained.", "points": ["-1.57 | -2.79 | 2.592 | (6.880)", "-1.15 | -2.05 | 1.398 | 5.190", "-0.76 | -1.34 | 0.602 | 3.671", "-0.37 | -0.66 | 0.144 | 2.355", "0.00 | 0.00 | 0.000 | 1.315", "0.25 | 0.44 | 0.064 | 0.764", "0.50 | 0.89 | 0.254 | 0.351", "0.75 | 1.33 | 0.566 | 0.091", "1.00 | 1.78 | 0.996 | 0.000", "1.31 | 2.33 | 1.699 | 0.156", "1.61 | 2.86 | 2.543 | 0.620", "1.90 | 3.37 | (3.465) | 1.424", "2.18 | 3.88 | – | 2.629"]}, "host_crystal": {"primitive_cell_Å": ["3.1071 0.0000 0.0000", "-1.5536 2.6908 0.0000", "0.0000 0.0000 4.9789"], "supercell_matrix": [[-4, 0, 0], [1, -2, 2], [2, 5, 0]], "nearest_image_Å": 12.4, "means_over_directions_in_r²SCAN": {"optical_permittivity": 4.24, "static_permittivity": 8.23, "mean_longitudinal_optical_phonon_meV": 113}, "masses_of_one_band_and_valley_in_HSE06": {"electron": {"density_of_states": 0.3, "harmonic_mean": 0.3}, "hole": {"density_of_states": 1.6, "harmonic_mean": 0.64}}}, "notes_on_the_results": {"notes_with_values_in_HSE06_unless_they_name_another_method": ["This Ge_Al–H_i(+1) lies 0.03 eV above the lowest that was found at that charge. The level between the two charges' lowest states is at 1.79 eV from the valence band's edge.", "Ge_Al–H_i(+1) is never the lowest charge (a negative U), by at least 0.90 eV: +2 and 0 are equal at 2.69 eV from the valence band's edge."]}, "run_times": ["HSE06 relaxation and search for lower electronic states in our DFT code, 3 runs (161 atoms): 17 to 28 s each on one H100.", "HSE06 in our DFT code: both charges' relaxations, the points of both curves, and the searches for lower electronic states (161 atoms): 122 s on one H100.", "HSE06 relaxation of the perfect supercell, and band edges in the primitive cell, in our DFT code (160 atoms): 16 s on one H200.", "HSE06 electron–phonon couplings with the band edges in our DFT code (161 atoms): 76 s on one H100.", "DD-r²SCAN in our DFT code: both charges' relaxations, the points of both curves, and the searches for lower electronic states (161 atoms): 150 s on one H100.", "DD-r²SCAN relaxation of the perfect supercell, and band edges in the primitive cell, in our DFT code (160 atoms): 17 s on one H200.", "HISS in our DFT code: both charges' relaxations, the points of both curves, and the searches for lower electronic states (161 atoms): 235 s on one H100.", "HISS relaxation of the perfect supercell, and band edges in the primitive cell, in our DFT code (160 atoms): 34 s on one H200.", "r²SCAN in our DFT code: both charges' relaxations, the points of both curves, and the searches for lower electronic states (161 atoms): 539 s on 32 vCPUs (AMD EPYC 9755).", "r²SCAN relaxation of the perfect supercell, and band edges in the primitive cell, in our DFT code (160 atoms): 12 s on one H200."]}